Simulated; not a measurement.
{"series": "Dopants on 2.08% of the Si sites of 4H-SiC (1.0×10²¹ cm⁻³)", "what_changes": "the dopant", "about": "These values are gathered from the members' own records, and the series may have further members that aren't given here. A pair of members is compared in the methods that have both. The methods disagree on it if two put it in opposite orders, each by more than any stated margin, and it's otherwise too close to tell if one is within that margin. Signs are counted likewise. A percentage is null where the mean size is within the margin. Agreement between methods doesn't show that they're right.", "quantities": [{"quantity": "free electrons for each dopant, with holes negative", "methods_and_checks": ["Plane-wave PAW calculations in VASP 6.6.1 (our patched build) of ordered supercells with the undoped lattice, on r²SCAN's structures (with rVV10 in a layered host), with no spin–orbit coupling. Our own script unfolds their bands onto the host's."], "agreement": {"margin": 0.15, "all methods": {"on_each_pair's_order": {"agree": 47, "disagree": 0, "too_close_to_tell": 19}}, "LAK against TASK": {"on_each_pair's_order": {"agree": 47, "disagree": 0, "too_close_to_tell": 19}, "mean_difference": 0.0, "mean_absolute_difference_as_percent_of_the_mean_size": 0.0}, "HSE06 against TASK": {"on_each_pair's_order": {"agree": 39, "disagree": 0, "too_close_to_tell": 16}, "mean_difference": 0.0, "mean_absolute_difference_as_percent_of_the_mean_size": 0.0}, "r²SCAN against TASK": {"on_each_pair's_order": {"agree": 40, "disagree": 0, "too_close_to_tell": 15}, "mean_difference": 0.0, "mean_absolute_difference_as_percent_of_the_mean_size": 0.0}}}, {"quantity": "the gap between the cell's own filled and empty bands, at the undoped lattice, in eV", "methods_and_checks": ["Plane-wave PAW calculations in VASP 6.6.1 (our patched build) of ordered supercells with the undoped lattice, on r²SCAN's structures (with rVV10 in a layered host), with no spin–orbit coupling. Our own script unfolds their bands onto the host's. It's over the k-points that were run, and counts the dopant's own bands. It's negative where they overlap, and isn't given where the carriers are clearly free or a band is partly filled."], "agreement": {"margin": 0.01, "all methods": {"on_each_pair's_order": {"agree": 6, "disagree": 0}}, "r²SCAN against HSE06": {"on_each_pair's_order": {"agree": 6, "disagree": 0}, "mean_difference": -0.524, "mean_absolute_difference_as_percent_of_the_mean_size": 23.0}, "TASK against HSE06": {"on_each_pair's_order": {"agree": 6, "disagree": 0}, "mean_difference": -0.298, "mean_absolute_difference_as_percent_of_the_mean_size": 13.1}, "LAK against HSE06": {"on_each_pair's_order": {"agree": 6, "disagree": 0}, "mean_difference": -0.239, "mean_absolute_difference_as_percent_of_the_mean_size": 10.5}}}, {"quantity": "the change in the gap between the host's band edges, at the undoped lattice, in eV", "methods_and_checks": ["Plane-wave PAW calculations in VASP 6.6.1 (our patched build) of ordered supercells with the undoped lattice, on r²SCAN's structures (with rVV10 in a layered host), with no spin–orbit coupling. Our own script unfolds their bands onto the host's. None of these functionals has the carriers' dynamical screening, which narrows a real doped crystal's gap, and only the hybrid has part of their exchange. The gap's narrowing by carriers missed our check: for Si in β-Ga₂O₃ and Zn in GaAs, HSE06 gave only about 12% of that inferred from measurements, and the meta-GGAs about 5%. For 11 isovalent dopants in tetrahedral hosts and In₂O₃, HSE06's change of gap, with the lattice free, always had the measured sign, and a median error of 0.02 eV, or 18% (15 to 34% in the meta-GGAs). It missed our check on the differences between one host's dopants. The array's shape matters. For 147 dopants in two shapes of cell, scaled to one concentration, r²SCAN's change of gap differed by a median of 0.012 eV (28% of it), and for one in ten by over 0.04 eV, or more than its own size. The edges are the host's own, at Γ and at M, and each is the mean of any states that the dopant splits, at one k-point of the cell. Its own states, a split-off one or another valley may lie further into the gap."], "agreement": {"margin": 0.01, "all methods": {"on_each_pair's_order": {"agree": 38, "disagree": 7, "too_close_to_tell": 10}}, "TASK against r²SCAN": {"on_each_pair's_order": {"agree": 44, "disagree": 0, "too_close_to_tell": 11}, "mean_difference": -0.007, "mean_absolute_difference_as_percent_of_the_mean_size": 26.7}, "LAK against r²SCAN": {"on_each_pair's_order": {"agree": 45, "disagree": 0, "too_close_to_tell": 10}, "mean_difference": -0.0122, "mean_absolute_difference_as_percent_of_the_mean_size": 45.3}, "HSE06 against r²SCAN": {"on_each_pair's_order": {"agree": 33, "disagree": 4, "too_close_to_tell": 8}, "mean_difference": -0.0233, "mean_absolute_difference_as_percent_of_the_mean_size": 98.5}}}, {"quantity": "the change in the gap once the lattice is free, in eV", "methods_and_checks": ["Plane-wave PAW calculations in VASP 6.6.1 (our patched build) of ordered supercells with the undoped lattice, on r²SCAN's structures (with rVV10 in a layered host), with no spin–orbit coupling. Our own script unfolds their bands onto the host's. None of these functionals has the carriers' dynamical screening, which narrows a real doped crystal's gap, and only the hybrid has part of their exchange. The gap's narrowing by carriers missed our check: for Si in β-Ga₂O₃ and Zn in GaAs, HSE06 gave only about 12% of that inferred from measurements, and the meta-GGAs about 5%. For 11 isovalent dopants in tetrahedral hosts and In₂O₃, HSE06's change of gap, with the lattice free, always had the measured sign, and a median error of 0.02 eV, or 18% (15 to 34% in the meta-GGAs). It missed our check on the differences between one host's dopants. The array's shape matters. For 147 dopants in two shapes of cell, scaled to one concentration, r²SCAN's change of gap differed by a median of 0.012 eV (28% of it), and for one in ten by over 0.04 eV, or more than its own size. The edges are the host's own, at Γ and at M, and each is the mean of any states that the dopant splits, at one k-point of the cell. Its own states, a split-off one or another valley may lie further into the gap. To that is added the undoped host's change of gap, in r²SCAN, under the strain that would free the doped cell."], "agreement": {"margin": 0.01, "all methods": {"on_each_pair's_order": {"agree": 39, "disagree": 7, "too_close_to_tell": 9}}, "TASK against r²SCAN": {"on_each_pair's_order": {"agree": 44, "disagree": 0, "too_close_to_tell": 11}, "mean_difference": -0.00709, "mean_absolute_difference_as_percent_of_the_mean_size": 28.5}, "LAK against r²SCAN": {"on_each_pair's_order": {"agree": 45, "disagree": 0, "too_close_to_tell": 10}, "mean_difference": -0.0122, "mean_absolute_difference_as_percent_of_the_mean_size": 46.5}, "HSE06 against r²SCAN": {"on_each_pair's_order": {"agree": 32, "disagree": 2, "too_close_to_tell": 11}, "mean_difference": -0.0233, "mean_absolute_difference_as_percent_of_the_mean_size": 104.9}}}, {"quantity": "the Fermi level's depth into the valence band, in eV", "methods_and_checks": ["Plane-wave PAW calculations in VASP 6.6.1 (our patched build) of ordered supercells with the undoped lattice, on r²SCAN's structures (with rVV10 in a layered host), with no spin–orbit coupling. Our own script unfolds their bands onto the host's. The rise of the absorption edge, or of the Fermi level over the valence edge, missed our check: for 10 donors in oxides and GaN, HSE06's was always above the measured one, by a median of 0.24 eV, or 82%, and the meta-GGAs' by 0.23 to 0.29 eV. It had the right order in 39 of the 41 pairs of one lab's samples that differ by over 0.05 eV. Between two shapes of cell, for 120 donors and acceptors in r²SCAN, the dopant's effect on the Fermi level differed by a median of 0.006 eV (2% of its depth), and for one in ten by over 0.04 eV (9%). Its effect on the mass differed by under 4% of the mass for nine in ten."], "agreement": {"margin": 0.03, "all methods": {"on_each_pair's_order": {"agree": 2, "disagree": 0, "too_close_to_tell": 4}}, "TASK against r²SCAN": {"on_each_pair's_order": {"agree": 2, "disagree": 0, "too_close_to_tell": 4}, "mean_difference": 0.00475, "mean_absolute_difference_as_percent_of_the_mean_size": 3.4}, "LAK against r²SCAN": {"on_each_pair's_order": {"agree": 2, "disagree": 0, "too_close_to_tell": 4}, "mean_difference": -0.00025, "mean_absolute_difference_as_percent_of_the_mean_size": 1.3}, "HSE06 against r²SCAN": {"on_each_pair's_order": {"agree": 0, "disagree": 0, "too_close_to_tell": 3}, "mean_difference": 0.0207, "mean_absolute_difference_as_percent_of_the_mean_size": 14.0}}}, {"quantity": "the holes' optical mass, in free electron masses", "methods_and_checks": ["Plane-wave PAW calculations in VASP 6.6.1 (our patched build) of ordered supercells with the undoped lattice, on r²SCAN's structures (with rVV10 in a layered host), with no spin–orbit coupling. Our own script unfolds their bands onto the host's. The masses missed our check against measured plasma energies: for 10 pairs of host and dopant, HSE06's median error was 32%, and the meta-GGAs' 19 to 34%. In HSE06, Mo in In₂O₃ got no mass, and counts as a miss. P in Ge was within 1%, Sn in In₂O₃ about 10% too light, C in GaAs 45% too heavy, and Nb in SrTiO₃ 65% too light. Two labs' masses for Al in ZnO themselves differ by a factor of 1.8. Between two shapes of cell, for 120 donors and acceptors in r²SCAN, the dopant's effect on the Fermi level differed by a median of 0.006 eV (2% of its depth), and for one in ten by over 0.04 eV (9%). Its effect on the mass differed by under 4% of the mass for nine in ten."], "agreement": {"margin": 0.1, "all methods": {"on_each_pair's_order": {"agree": 3, "disagree": 0, "too_close_to_tell": 3}}, "TASK against r²SCAN": {"on_each_pair's_order": {"agree": 3, "disagree": 0, "too_close_to_tell": 3}, "mean_difference": -0.0675, "mean_absolute_difference_as_percent_of_the_mean_size": 5.5}, "LAK against r²SCAN": {"on_each_pair's_order": {"agree": 4, "disagree": 0, "too_close_to_tell": 2}, "mean_difference": 0.01, "mean_absolute_difference_as_percent_of_the_mean_size": 1.6}, "HSE06 against r²SCAN": {"on_each_pair's_order": {"agree": 0, "disagree": 0, "too_close_to_tell": 3}, "mean_difference": -0.113, "mean_absolute_difference_as_percent_of_the_mean_size": 9.8}}}, {"quantity": "the holes' optical mass over that of the undoped host's rigid bands with as many, less one, in %", "methods_and_checks": ["Plane-wave PAW calculations in VASP 6.6.1 (our patched build) of ordered supercells with the undoped lattice, on r²SCAN's structures (with rVV10 in a layered host), with no spin–orbit coupling. Our own script unfolds their bands onto the host's. Between two shapes of cell, for 120 donors and acceptors in r²SCAN, the dopant's effect on the Fermi level differed by a median of 0.006 eV (2% of its depth), and for one in ten by over 0.04 eV (9%). Its effect on the mass differed by under 4% of the mass for nine in ten."], "agreement": {"margin": 8.0, "all methods": {"on_each_pair's_order": {"agree": 4, "disagree": 0, "too_close_to_tell": 2}}, "TASK against r²SCAN": {"on_each_pair's_order": {"agree": 4, "disagree": 0, "too_close_to_tell": 2}, "mean_difference": -0.75, "mean_absolute_difference_as_percent_of_the_mean_size": 5.2}, "LAK against r²SCAN": {"on_each_pair's_order": {"agree": 4, "disagree": 0, "too_close_to_tell": 2}, "mean_difference": 2.0, "mean_absolute_difference_as_percent_of_the_mean_size": 13.8}, "HSE06 against r²SCAN": {"on_each_pair's_order": {"agree": 1, "disagree": 0, "too_close_to_tell": 2}, "mean_difference": -6.67, "mean_absolute_difference_as_percent_of_the_mean_size": null}}}, {"quantity": "the lattice's mean linear strain over the dopants' density, in Å³", "methods_and_checks": ["r²SCAN in VASP 6.6.1 (our patched build): the stress of an ordered supercell, relaxed at the undoped lattice, over the host's stiffness. Against measured lattices, for 17 dopants in Si, Ge, diamond, GaAs, GaSb and two oxides, the median error in the strain over the dopants' density was 0.25 Å³, or 9%, with every sign right, which passed our check. In those oxides, Nb's in SrTiO₃ was 1% too large, and Sn's in In₂O₃ 37% too small. It has no layered host."]}, {"quantity": "the scattering potential for electrons, in eV Å³", "methods_and_checks": ["Plane-wave PAW calculations in VASP 6.6.1 (our patched build) of ordered supercells with the undoped lattice, on r²SCAN's structures (with rVV10 in a layered host), with no spin–orbit coupling. Our own script unfolds their bands onto the host's. The array folds host states near the conduction edge onto each other, and the dopant's self-consistent potential mixes them. The scattering potential is the root-mean-square matrix element between those that first become nearly level, about 0.00 eV from the edge and 1.18 Å⁻¹ apart, times the cell's volume. Where a second band is nearly level at the same wavevector, the mean includes the element with it too, which may be zero by symmetry. In the Born approximation the rate of scattering between them goes as its square. It isn't a mobility, and says nothing of scattering between other states. It's left out where the dopant mixes them strongly with further levels. It hasn't been checked against measurements."], "agreement": {"margin": 10.0, "all methods": {"on_each_pair's_order": {"agree": 2, "disagree": 0, "too_close_to_tell": 13}}, "r²SCAN against HSE06": {"on_each_pair's_order": {"agree": 2, "disagree": 0, "too_close_to_tell": 13}, "mean_difference": 1.0, "mean_absolute_difference_as_percent_of_the_mean_size": 9.3}, "LAK against HSE06": {"on_each_pair's_order": {"agree": 2, "disagree": 0, "too_close_to_tell": 13}, "mean_difference": 2.5, "mean_absolute_difference_as_percent_of_the_mean_size": 15.7}, "TASK against HSE06": {"on_each_pair's_order": {"agree": 0, "disagree": 0, "too_close_to_tell": 10}, "mean_difference": 1.4, "mean_absolute_difference_as_percent_of_the_mean_size": 8.6}}}, {"quantity": "the Fermi level's depth into the conduction band, in eV", "methods_and_checks": ["Plane-wave PAW calculations in VASP 6.6.1 (our patched build) of ordered supercells with the undoped lattice, on r²SCAN's structures (with rVV10 in a layered host), with no spin–orbit coupling. Our own script unfolds their bands onto the host's. The rise of the absorption edge, or of the Fermi level over the valence edge, missed our check: for 10 donors in oxides and GaN, HSE06's was always above the measured one, by a median of 0.24 eV, or 82%, and the meta-GGAs' by 0.23 to 0.29 eV. It had the right order in 39 of the 41 pairs of one lab's samples that differ by over 0.05 eV. Between two shapes of cell, for 120 donors and acceptors in r²SCAN, the dopant's effect on the Fermi level differed by a median of 0.006 eV (2% of its depth), and for one in ten by over 0.04 eV (9%). Its effect on the mass differed by under 4% of the mass for nine in ten."], "agreement": {"margin": 0.03, "all methods": {"on_each_pair's_order": {"agree": 0, "disagree": 0, "too_close_to_tell": 3}}, "r²SCAN against HSE06": {"on_each_pair's_order": {"agree": 0, "disagree": 0, "too_close_to_tell": 3}, "mean_difference": -0.000333, "mean_absolute_difference_as_percent_of_the_mean_size": 0.3}, "TASK against HSE06": {"on_each_pair's_order": {"agree": 0, "disagree": 0, "too_close_to_tell": 3}, "mean_difference": 0.044, "mean_absolute_difference_as_percent_of_the_mean_size": 13.5}, "LAK against HSE06": {"on_each_pair's_order": {"agree": 0, "disagree": 0, "too_close_to_tell": 3}, "mean_difference": -0.00633, "mean_absolute_difference_as_percent_of_the_mean_size": 1.9}}}, {"quantity": "the electrons' optical mass, in free electron masses", "methods_and_checks": ["Plane-wave PAW calculations in VASP 6.6.1 (our patched build) of ordered supercells with the undoped lattice, on r²SCAN's structures (with rVV10 in a layered host), with no spin–orbit coupling. Our own script unfolds their bands onto the host's. The masses missed our check against measured plasma energies: for 10 pairs of host and dopant, HSE06's median error was 32%, and the meta-GGAs' 19 to 34%. In HSE06, Mo in In₂O₃ got no mass, and counts as a miss. P in Ge was within 1%, Sn in In₂O₃ about 10% too light, C in GaAs 45% too heavy, and Nb in SrTiO₃ 65% too light. Two labs' masses for Al in ZnO themselves differ by a factor of 1.8. Between two shapes of cell, for 120 donors and acceptors in r²SCAN, the dopant's effect on the Fermi level differed by a median of 0.006 eV (2% of its depth), and for one in ten by over 0.04 eV (9%). Its effect on the mass differed by under 4% of the mass for nine in ten."], "agreement": {"margin": 0.03, "all methods": {"on_each_pair's_order": {"agree": 0, "disagree": 0, "too_close_to_tell": 3}}, "r²SCAN against HSE06": {"on_each_pair's_order": {"agree": 0, "disagree": 0, "too_close_to_tell": 3}, "mean_difference": 0.0167, "mean_absolute_difference_as_percent_of_the_mean_size": 3.9}, "TASK against HSE06": {"on_each_pair's_order": {"agree": 0, "disagree": 0, "too_close_to_tell": 3}, "mean_difference": 0.00633, "mean_absolute_difference_as_percent_of_the_mean_size": 2.4}, "LAK against HSE06": {"on_each_pair's_order": {"agree": 0, "disagree": 0, "too_close_to_tell": 3}, "mean_difference": 0.0293, "mean_absolute_difference_as_percent_of_the_mean_size": 6.9}}}, {"quantity": "the electrons' optical mass over that of the undoped host's rigid bands with as many, less one, in %", "methods_and_checks": ["Plane-wave PAW calculations in VASP 6.6.1 (our patched build) of ordered supercells with the undoped lattice, on r²SCAN's structures (with rVV10 in a layered host), with no spin–orbit coupling. Our own script unfolds their bands onto the host's. Between two shapes of cell, for 120 donors and acceptors in r²SCAN, the dopant's effect on the Fermi level differed by a median of 0.006 eV (2% of its depth), and for one in ten by over 0.04 eV (9%). Its effect on the mass differed by under 4% of the mass for nine in ten."], "agreement": {"margin": 8.0, "all methods": {"on_each_pair's_order": {"agree": 0, "disagree": 0, "too_close_to_tell": 3}}, "r²SCAN against HSE06": {"on_each_pair's_order": {"agree": 0, "disagree": 0, "too_close_to_tell": 3}, "mean_difference": 1.67, "mean_absolute_difference_as_percent_of_the_mean_size": null}, "TASK against HSE06": {"on_each_pair's_order": {"agree": 0, "disagree": 0, "too_close_to_tell": 3}, "mean_difference": 2.67, "mean_absolute_difference_as_percent_of_the_mean_size": null}, "LAK against HSE06": {"on_each_pair's_order": {"agree": 0, "disagree": 0, "too_close_to_tell": 3}, "mean_difference": 1.33, "mean_absolute_difference_as_percent_of_the_mean_size": null}}}]}